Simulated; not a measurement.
{"formula": "HfCuSi2", "space_group": "P4/nmm", "property": "phonon-limited electrical resistivity", "method": {"name": "Harmonic phonons and their coupling to the electrons by linear response in r²SCAN, without spin–orbit coupling, and then the Boltzmann equation, whose result our own script scales to the converged plasma energy", "program": "dft", "known_error": "In our tests it gave 0.35 to 1.6 times the measured resistivities of 37 compounds, and typically 0.85 times."}, "notes": ["The mesh of phonons stands for a supercell 14 Å wide. The electrons' smearing of 0.4 eV, with which the phonons were calculated, can hide a weak charge-density wave. For the sums over the Fermi surface, the phonons and their coupling were interpolated onto a much denser mesh.", "The resistivity that is given without an axis is the inverse of the conductivity's mean over directions, the mean free path is a mean too, and the plasma energy a root mean square.", "In our tests on 20 superconductors, λ in r²SCAN was typically 1.5 times the value inferred from experiment."], "caution": "Some of these results are doubtful; see the notes after them.", "values": {"resistivity_300K_microohm_cm": 20, "resistivity_by_axis_300K_microohm_cm": {"a": 17, "c": 31}, "resistivity_rise_300K_percent_per_K": 0.39, "resistivity_77K_microohm_cm": 2.3, "resistivity_of_8nm_wire_along_best_of_three_axes_300K_microohm_cm": 34, "current_weighted_mean_free_path_300K_nm": 8.2, "drude_lifetime_300K_fs": 12, "electronic_thermal_conductivity_by_wiedemann_franz_300K_W_per_m_K": 36, "plasma_energy_eV": 4.5, "plasma_energy_by_axis_eV": {"a": 4.9, "c": 3.7}, "root_mean_square_fermi_speed_1e6_m_per_s": 0.6, "states_of_both_spins_at_fermi_level_per_eV_per_atom": 0.33, "electron_phonon_coupling_lambda": 0.38, "transport_electron_phonon_coupling": 0.38, "phonon_energy_below_which_half_of_the_transport_coupling_lies_meV": 23, "phonon_energy_below_which_half_of_the_resistivity_at_77K_lies_meV": 15}, "structure": {"origin_choice": 2, "cell": {"a": 3.661, "c": 8.991}, "sites": [["Hf", "2c", 0.25, 0.25, 0.2662], ["Cu", "2a", 0.75, 0.25, 0], ["Si", "2b", 0.75, 0.25, 0.5], ["Si", "2c", 0.25, 0.25, 0.8299]], "relaxed_in": "r²SCAN", "starting_structure": "a calculated one from the Materials Project"}, "ground_state": {"method": "r²SCAN", "program": "dft", "energy_above_hull_meV_per_atom": 8, "magnetic_order": "none"}, "notes_on_the_results": {"notes": ["In μΩ cm, the resistivity is 1207 times the transport coupling, λ_tr, over the square of the plasma energy in eV, times 0.91 for how fully 300 K excites the phonons, and times 0.99 for the rest: the current favours the states that scatter least, and the bands change within kT of the Fermi level. The rise with temperature and the value at 77 K are by Ziman's formula, which at 77 K lay 10 to 80% above the full Boltzmann equation in our tests.", "The wire is a square one along a, the best of three directions at right angles, whose walls scatter every electron diffusely. Wires in other directions may differ: in our two tests on cubic metals, they gave up to 7% more in NiAl, and about twice as much in ReO₃.", "The mean free path isn't scaled to the converged plasma energy, and its convergence with the mesh for the Fermi surface wasn't checked. With an eighth of the points on the mesh for the Fermi surface, the resistivity comes out 2% lower, and the wire's differs by 1%. The full mesh's density of states is within 3% of the converged one. The phonons' own mesh wasn't refined. At q = (0, 0, 0.5), q = (0.5, 0, 0.5) and q = (0.5, 0.5, 0.5) in the reciprocal axes of the cell that is given, where a distortion would double the primitive cell, the phonons are merely interpolated, so an instability there could be missed."]}, "run_times": {"this_property": ["r²SCAN single point, 2 runs (8 atoms): 5 s (100 k-points) and 12 s (726 k-points) on 4 vCPUs (AMD EPYC).", "r²SCAN relaxation (8 atoms, 294 k-points, 3 steps): 9 s on 4 vCPUs (AMD EPYC).", "r²SCAN DFPT electron–phonon coupling with its ground state, Boltzmann resistivity and Eliashberg equations (8 atoms, 128 k-points, 16-point q-mesh, 3,456-point fine k- and q-mesh): 21 min on 60 vCPUs (Intel Xeon).", "Together these used 21 vCPU-hours."]}}